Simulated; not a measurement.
{"material": "amorphous Zr₀.₈Hf₀.₂O₂ on Ga₂AsSb", "family": "amorphous insulators on silicon, germanium and other cubic channels", "design": {"channel": "Ga2AsSb", "host": "Zr", "guest": "Hf", "share": 0.2, "nitrogen": 0}, "what": "one cell of amorphous Zr₀.₈Hf₀.₂O₂", "formula": "Hf7Zr28O70", "method": "Quenched from the melt with the learned potential PET-MAD, which also gave the vibrations, and relaxed with its cell in r²SCAN (our DFT code). The gap with vibrations is from one snapshot, so its difference from the gap at rest is noisy. A gap is at Γ. It passes over one filled level for every 20 anions, and up to as many empty ones that are spread over fewer than ten atoms. The optical permittivity is from r²SCAN in VASP.", "check_against_measurements": {"summary": "This method failed its check, against internal photoemission from one group on 12 channels and photoemission from seven groups on silicon. Between channels, a change in the insulator's conduction edge over the channel's valence edge was 0.68 eV off (root mean square), where 0.5 was allowed and predicting no change gives 0.70. A change of insulator was 0.69 eV off for electrons, against 0.64, and 0.87 for holes, against 0.92. Without silica, both were about twice as far off as predicting no change. Against internal photoemission, the conduction edges of insulators other than silica lay 0.5 eV too low on silicon, on average, and 0.5 eV too high on germanium. Barriers for holes were 0.7 eV too high on average, and Al₂O₃'s and HfO₂'s on silicon 0.9 to 2.3 eV too high. Nine of the alloy channels weren't compared, SiGe among them. The channel's gap, which the barrier for electrons subtracts, is unchecked, as are the density, the permittivity and the bonds.", "properties": {}}, "caveats": ["By our own rule, a cell is partly crystallised if its cations' strongest Bragg peak is over half a perfect crystal's. Glassy ones have 0.15 to 0.4 of it, and some lie between.", "The hybrid's gaps of these glasses can miss those of real films by about 2 eV either way. Silica's is 9.9 eV against a measured 8.9 (Afanas'ev and Stesmans, 2000)."], "quench_ps": 14.1, "partly_crystallised": false, "density_g_cm3": 6.13, "optical_permittivity_zz": 4.498, "gap_ev": {"r2scan": 4.286, "hse06": 5.384, "dielectric_dependent_pbe0": 5.886, "dielectric_dependent_pbe0_with_vibrations": 5.607}, "cations": {"Hf": {"anions_around": 6.714, "median_bond_angstrom": 2.104}, "Zr": {"anions_around": 6.75, "median_bond_angstrom": 2.145}}, "largest_force_left_ev_angstrom": 0.021, "structure_from_learned_potential": {"lattice_angstrom": [[11.03, 0.0, 0.0], [0.0, 11.03, 0.0], [0.0, 0.0, 11.03]], "sites_fractional": [["Zr", 0.1983, 0.9481, 0.492], ["O", 0.883, 0.8734, 0.9589], ["Zr", 0.4762, 0.6673, 0.0798], ["Zr", 0.836, 0.4638, 0.8259], ["Hf", 0.8049, 0.6888, 0.5429], ["O", 0.0827, 0.7403, 0.9664], ["O", 0.3734, 0.5447, 0.2368], ["Zr", 0.7249, 0.1485, 0.8348], ["Zr", 0.6907, 0.9324, 0.6538], ["O", 0.9404, 0.6079, 0.8527], ["Zr", 0.0214, 0.5726, 0.0321], ["O", 0.7241, 0.329, 0.9011], ["O", 0.6058, 0.1067, 0.6628], ["O", 0.955, 0.2986, 0.433], ["O", 0.8787, 0.3138, 0.7126], ["O", 0.438, 0.1595, 0.5078], ["O", 0.752, 0.1168, 0.0283], ["Zr", 0.7827, 0.589, 0.2552], ["O", 0.5401, 0.22, 0.8471], ["O", 0.723, 0.7299, 0.3655], ["O", 0.7952, 0.1019, 0.3659], ["Zr", 0.2643, 0.6564, 0.857], ["O", 0.1219, 0.9834, 0.988], ["Hf", 0.9924, 0.1514, 0.7273], ["Hf", 0.485, 0.8952, 0.9061], ["O", 0.6163, 0.9697, 0.4766], ["Zr", 0.231, 0.6559, 0.3015], ["O", 0.6151, 0.9239, 0.2314], ["O", 0.3634, 0.3075, 0.6919], ["O", 0.1453, 0.7393, 0.7416], ["O", 0.7771, 0.5372, 0.6591], ["O", 0.598, 0.6105, 0.2194], ["O", 0.5408, 0.4805, 0.4173], ["O", 0.6949, 0.3053, 0.5316], ["Hf", 0.1271, 0.6303, 0.5874], ["O", 0.4581, 0.6569, 0.8742], ["O", 0.538, 0.2371, 0.3186], ["Zr", 0.6067, 0.6623, 0.7535], ["Hf", 0.753, 0.9212, 0.3552], ["O", 0.0247, 0.4756, 0.5939], ["O", 0.3131, 0.355, 0.4543], ["O", 0.7728, 0.7714, 0.7336], ["Zr", 0.0577, 0.1575, 0.0346], ["Zr", 0.4373, 0.181, 0.0295], ["O", 0.6121, 0.7881, 0.0034], ["Zr", 0.6223, 0.1604, 0.462], ["O", 0.5269, 0.4857, 0.7165], ["O", 0.0474, 0.0399, 0.1883], ["Zr", 0.8457, 0.3981, 0.545], ["O", 0.9025, 0.658, 0.1444], ["O", 0.3718, 0.3161, 0.1862], ["O", 0.9013, 0.4307, 0.0068], ["O", 0.1525, 0.1716, 0.8413], ["Zr", 0.2172, 0.3474, 0.796], ["Zr", 0.4276, 0.1389, 0.6931], ["O", 0.1684, 0.2887, 0.0571], ["O", 0.5393, 0.8417, 0.7329], ["O", 0.969, 0.7143, 0.6147], ["O", 0.3926, 0.8376, 0.0695], ["O", 0.8165, 0.873, 0.5229], ["Zr", 0.7251, 0.9345, 0.0516], ["O", 0.1215, 0.2664, 0.6396], ["O", 0.2578, 0.5231, 0.6963], ["O", 0.826, 0.0666, 0.6975], ["Zr", 0.0214, 0.8689, 0.1065], ["Zr", 0.9622, 0.7853, 0.804], ["O", 0.615, 0.6903, 0.5647], ["O", 0.1333, 0.5251, 0.1725], ["O", 0.1318, 0.7799, 0.2184], ["O", 0.9265, 0.1751, 0.8958], ["O", 0.3163, 0.8363, 0.8519], ["Zr", 0.3417, 0.1959, 0.3421], ["O", 0.183, 0.7696, 0.4691], ["Zr", 0.2067, 0.9756, 0.8244], ["Hf", 0.9797, 0.1417, 0.3283], ["O", 0.8482, 0.5472, 0.4222], ["Zr", 0.7839, 0.2953, 0.0822], ["O", 0.3594, 0.342, 0.9276], ["Zr", 0.4326, 0.9377, 0.2115], ["O", 0.8494, 0.9024, 0.1943], ["O", 0.9322, 0.2341, 0.1652], ["O", 0.1538, 0.5388, 0.4206], ["Zr", 0.5248, 0.6646, 0.4001], ["O", 0.1561, 0.2225, 0.3488], ["O", 0.3786, 0.6249, 0.5069], ["Zr", 0.5466, 0.4059, 0.8882], ["O", 0.3185, 0.0024, 0.37], ["O", 0.2984, 0.6262, 0.035], ["O", 0.4052, 0.7689, 0.2996], ["O", 0.7294, 0.414, 0.2165], ["O", 0.2801, 0.0164, 0.6465], ["O", 0.3784, 0.0595, 0.868], ["O", 0.161, 0.4886, 0.9125], ["Hf", 0.1267, 0.3601, 0.478], ["O", 0.5304, 0.0215, 0.0449], ["O", 0.0416, 0.9668, 0.7408], ["Zr", 0.5316, 0.4098, 0.2311], ["O", 0.6646, 0.9783, 0.8599], ["O", 0.5819, 0.283, 0.0805], ["O", 0.3497, 0.0971, 0.1699], ["Zr", 0.2763, 0.4418, 0.0866], ["O", 0.0442, 0.0266, 0.4576], ["O", 0.681, 0.5493, 0.8847], ["Zr", 0.4167, 0.4597, 0.5663], ["O", 0.4919, 0.484, 0.0496]]}, "structure_after_r2scan": {"lattice_angstrom": [[11.117, -0.115, 0.16], [-0.115, 11.179, -0.03], [0.16, -0.03, 10.735]], "sites_fractional": [["Zr", 0.1894, 0.9461, 0.5036], ["O", 0.8838, 0.8723, 0.9523], ["Zr", 0.4727, 0.6724, 0.0882], ["Zr", 0.8362, 0.4643, 0.8229], ["Hf", 0.8069, 0.6895, 0.5414], ["O", 0.0848, 0.7395, 0.9657], ["O", 0.3695, 0.5387, 0.2451], ["Zr", 0.7333, 0.1573, 0.8254], ["Zr", 0.6938, 0.933, 0.6545], ["O", 0.9472, 0.6037, 0.8501], ["Zr", 0.0236, 0.5711, 0.0331], ["O", 0.7283, 0.3307, 0.9048], ["O", 0.6135, 0.1101, 0.6577], ["O", 0.9569, 0.3046, 0.4271], ["O", 0.8627, 0.3114, 0.7073], ["O", 0.4409, 0.1565, 0.5078], ["O", 0.7545, 0.1216, 0.0274], ["Zr", 0.7792, 0.5899, 0.25], ["O", 0.5455, 0.2213, 0.8448], ["O", 0.724, 0.7297, 0.362], ["O", 0.7986, 0.0975, 0.3667], ["Zr", 0.2649, 0.6613, 0.8637], ["O", 0.1159, 0.981, 0.9882], ["Hf", 0.0024, 0.1343, 0.7056], ["Hf", 0.4856, 0.901, 0.9076], ["O", 0.6154, 0.9656, 0.478], ["Zr", 0.2293, 0.6592, 0.2937], ["O", 0.6142, 0.9258, 0.2299], ["O", 0.3593, 0.3007, 0.6968], ["O", 0.152, 0.736, 0.74], ["O", 0.7776, 0.5379, 0.6582], ["O", 0.5953, 0.6088, 0.2196], ["O", 0.5349, 0.4822, 0.4225], ["O", 0.6933, 0.3072, 0.5143], ["Hf", 0.1285, 0.6278, 0.5873], ["O", 0.4533, 0.657, 0.8783], ["O", 0.5345, 0.236, 0.3139], ["Zr", 0.6078, 0.6634, 0.7605], ["Hf", 0.7496, 0.9175, 0.3532], ["O", 0.0189, 0.4781, 0.5913], ["O", 0.3125, 0.3509, 0.4589], ["O", 0.7748, 0.7697, 0.7343], ["Zr", 0.0521, 0.1532, 0.0268], ["Zr", 0.4392, 0.182, 0.0315], ["O", 0.6104, 0.792, 0.9989], ["Zr", 0.6242, 0.1584, 0.4548], ["O", 0.5258, 0.4854, 0.7211], ["O", 0.0414, 0.0376, 0.1942], ["Zr", 0.8426, 0.3995, 0.5387], ["O", 0.9044, 0.6641, 0.1414], ["O", 0.3653, 0.3137, 0.186], ["O", 0.902, 0.4318, 0.0102], ["O", 0.1567, 0.1555, 0.8299], ["Zr", 0.2149, 0.3376, 0.8116], ["Zr", 0.4333, 0.1405, 0.6951], ["O", 0.1628, 0.2915, 0.0244], ["O", 0.5441, 0.8401, 0.735], ["O", 0.972, 0.7148, 0.6099], ["O", 0.394, 0.8431, 0.0712], ["O", 0.8196, 0.8722, 0.5195], ["Zr", 0.7247, 0.9393, 0.0453], ["O", 0.116, 0.2753, 0.6444], ["O", 0.2524, 0.5131, 0.6949], ["O", 0.8321, 0.0646, 0.6878], ["Zr", 0.0157, 0.8646, 0.1076], ["Zr", 0.9633, 0.7804, 0.8014], ["O", 0.6187, 0.6879, 0.5681], ["O", 0.129, 0.5184, 0.1757], ["O", 0.1222, 0.7783, 0.2198], ["O", 0.9333, 0.1691, 0.8823], ["O", 0.3201, 0.8378, 0.853], ["Zr", 0.339, 0.1946, 0.3465], ["O", 0.184, 0.7692, 0.4659], ["Zr", 0.21, 0.9713, 0.825], ["Hf", 0.9814, 0.1441, 0.3329], ["O", 0.8478, 0.5499, 0.4159], ["Zr", 0.7847, 0.2967, 0.0875], ["O", 0.365, 0.3405, 0.931], ["Zr", 0.433, 0.9411, 0.2163], ["O", 0.8446, 0.9018, 0.1883], ["O", 0.935, 0.2339, 0.164], ["O", 0.1637, 0.5381, 0.4196], ["Zr", 0.5217, 0.6625, 0.407], ["O", 0.1566, 0.2253, 0.3448], ["O", 0.3804, 0.6288, 0.5206], ["Zr", 0.5506, 0.4048, 0.8937], ["O", 0.3089, 0.0008, 0.3763], ["O", 0.2939, 0.6359, 0.0541], ["O", 0.4086, 0.7635, 0.2917], ["O", 0.7235, 0.4148, 0.2201], ["O", 0.2877, 0.012, 0.6458], ["O", 0.3802, 0.0594, 0.8718], ["O", 0.1706, 0.4949, 0.9198], ["Hf", 0.1267, 0.3635, 0.4777], ["O", 0.5327, 0.0262, 0.0486], ["O", 0.0513, 0.9548, 0.7299], ["Zr", 0.5249, 0.4119, 0.2337], ["O", 0.6686, 0.9853, 0.8556], ["O", 0.579, 0.2916, 0.0777], ["O", 0.347, 0.0949, 0.1717], ["Zr", 0.2767, 0.4428, 0.0893], ["O", 0.0462, 0.0546, 0.4916], ["O", 0.6817, 0.5485, 0.8897], ["Zr", 0.408, 0.4597, 0.5774], ["O", 0.4834, 0.4892, 0.0515]]}, "run_times": ["r²SCAN and HSE06 on the channel's crystal in our DFT code (8 atoms): 91 s on 16 vCPUs (AMD EPYC).", "melt, quench and vibrations of the glass with PET-MAD, 6 runs (105 atoms): 776 to 2,480 s each on 4 vCPUs (AMD EPYC, Intel Xeon).", "r²SCAN relaxation of the glass in our DFT code, 6 runs (105 atoms): 126 to 591 s each on 16 vCPUs (AMD EPYC, Intel Xeon).", "levels of the glass in our DFT code, once with HSE06 and twice with dielectric-dependent PBE0, 6 runs (105 atoms): 230 to 538 s each on 16 vCPUs (AMD EPYC, Intel Xeon).", "melt and quench of the insulator on the channel with PET-MAD, 10 runs (235 atoms): 645 to 1,316 s each on 16 vCPUs (AMD EPYC, Intel Xeon).", "r²SCAN relaxation of the stack in our DFT code, 10 runs (235 atoms): 306 to 740 s each on 16 vCPUs (AMD EPYC, Intel Xeon)."]}